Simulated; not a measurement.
{"material": "amorphous Si₀.₆Ho₀.₄O₁.₈ on Si", "family": "amorphous insulators on silicon, germanium and other cubic channels", "design": {"channel": "Si", "host": "Si", "guest": "Ho", "share": 0.4, "nitrogen": 0}, "what": "one cell of amorphous Si₀.₆Ho₀.₄O₁.₈", "formula": "Ho16O72Si24", "method": "Quenched from the melt with the learned potential PET-MAD, which also gave the vibrations, and relaxed with its cell in r²SCAN (our DFT code). The gap with vibrations is from one snapshot, so its difference from the gap at rest is noisy. A gap is at Γ. It passes over one filled level for every 20 anions, and up to as many empty ones that are spread over fewer than ten atoms. The optical permittivity is from r²SCAN in VASP.", "check_against_measurements": {"summary": "This method failed its check, against internal photoemission from one group on 12 channels and photoemission from seven groups on silicon. Between channels, a change in the insulator's conduction edge over the channel's valence edge was 0.68 eV off (root mean square), where 0.5 was allowed and predicting no change gives 0.70. A change of insulator was 0.69 eV off for electrons, against 0.64, and 0.87 for holes, against 0.92. Without silica, both were about twice as far off as predicting no change. Against internal photoemission, the conduction edges of insulators other than silica lay 0.5 eV too low on silicon, on average, and 0.5 eV too high on germanium. Barriers for holes were 0.7 eV too high on average, and Al₂O₃'s and HfO₂'s on silicon 0.9 to 2.3 eV too high. Nine of the alloy channels weren't compared, SiGe among them. The channel's gap, which the barrier for electrons subtracts, is unchecked, as are the density, the permittivity and the bonds.", "properties": {}}, "known_limit": "Where our DFT code holds a lanthanide's 4f shell in the core, it uses pslibrary's PAW files with an added f projector. That projector was set by agreement with VASP, so a repeat in VASP isn't wholly independent.", "caveats": ["The learned potential treated Ho as Y. DFT has Ho with its 4f shell in the core, so the edges leave out any 4f levels.", "By our own rule, a cell is partly crystallised if its cations' strongest Bragg peak is over half a perfect crystal's. Glassy ones have 0.15 to 0.4 of it, and some lie between.", "The hybrid's gaps of these glasses can miss those of real films by about 2 eV either way. Silica's is 9.9 eV against a measured 8.9 (Afanas'ev and Stesmans, 2000)."], "quench_ps": 13.8, "partly_crystallised": false, "density_g_cm3": 4.825, "optical_permittivity_zz": 2.812, "gap_ev": {"r2scan": 5.172, "hse06": 6.272, "dielectric_dependent_pbe0": 8.064, "dielectric_dependent_pbe0_with_vibrations": 7.738}, "cations": {"Ho": {"anions_around": 6.625, "median_bond_angstrom": 2.315}, "Si": {"anions_around": 4.0, "median_bond_angstrom": 1.627}}, "largest_force_left_ev_angstrom": 0.023, "structure_from_learned_potential": {"lattice_angstrom": [[11.623, 0.0, 0.0], [0.0, 11.623, 0.0], [0.0, 0.0, 11.623]], "sites_fractional": [["O", 0.1126, 0.1402, 0.3154], ["Ho", 0.6321, 0.9768, 0.1128], ["Ho", 0.0379, 0.8662, 0.9714], ["Ho", 0.5839, 0.2283, 0.6138], ["Si", 0.9069, 0.0692, 0.7604], ["O", 0.4579, 0.1338, 0.484], ["O", 0.9207, 0.1883, 0.4324], ["O", 0.5638, 0.1433, 0.8011], ["Si", 0.4289, 0.5741, 0.9947], ["O", 0.8069, 0.6151, 0.1956], ["O", 0.2311, 0.9651, 0.9343], ["Si", 0.3526, 0.3661, 0.6048], ["Ho", 0.7508, 0.1832, 0.3225], ["O", 0.3829, 0.2901, 0.7233], ["O", 0.0491, 0.5832, 0.6076], ["O", 0.189, 0.7271, 0.9668], ["O", 0.6981, 0.7221, 0.3741], ["O", 0.6371, 0.9469, 0.7003], ["O", 0.2604, 0.705, 0.6703], ["Ho", 0.5732, 0.7688, 0.8046], ["Si", 0.7466, 0.7432, 0.503], ["Si", 0.068, 0.2371, 0.6604], ["Ho", 0.6888, 0.47, 0.0927], ["Ho", 0.9879, 0.6343, 0.1754], ["O", 0.5905, 0.6124, 0.2006], ["O", 0.4808, 0.3884, 0.5644], ["Si", 0.0262, 0.6062, 0.7467], ["O", 0.6902, 0.8175, 0.1702], ["O", 0.8277, 0.493, 0.9652], ["Ho", 0.3189, 0.1014, 0.082], ["O", 0.9344, 0.694, 0.9762], ["Si", 0.2976, 0.1983, 0.7916], ["O", 0.057, 0.7435, 0.7598], ["O", 0.7682, 0.8782, 0.5238], ["O", 0.7167, 0.6775, 0.8783], ["O", 0.2547, 0.5242, 0.3018], ["Si", 0.6086, 0.3934, 0.3543], ["O", 0.8938, 0.5809, 0.7751], ["Si", 0.5148, 0.035, 0.4022], ["O", 0.3665, 0.5874, 0.1239], ["Si", 0.012, 0.2341, 0.3248], ["O", 0.6978, 0.3634, 0.2493], ["Si", 0.8391, 0.6199, 0.9037], ["Si", 0.3599, 0.6172, 0.6293], ["O", 0.9572, 0.2029, 0.7436], ["O", 0.0456, 0.6199, 0.3839], ["O", 0.033, 0.8019, 0.1602], ["O", 0.6044, 0.5152, 0.4179], ["Si", 0.3087, 0.8965, 0.2913], ["Si", 0.1865, 0.5906, 0.9462], ["O", 0.9647, 0.9783, 0.8423], ["O", 0.911, 0.2185, 0.9845], ["O", 0.4049, 0.9902, 0.329], ["O", 0.4779, 0.6991, 0.9653], ["O", 0.3043, 0.3736, 0.1368], ["Si", 0.2923, 0.9501, 0.8065], ["O", 0.9029, 0.0298, 0.6259], ["O", 0.0841, 0.79, 0.5432], ["O", 0.4775, 0.3856, 0.2901], ["O", 0.1058, 0.5417, 0.8429], ["O", 0.3983, 0.6385, 0.4998], ["O", 0.2896, 0.4899, 0.6293], ["O", 0.6751, 0.366, 0.7167], ["O", 0.2445, 0.9427, 0.1718], ["O", 0.6672, 0.6961, 0.6067], ["O", 0.9256, 0.2191, 0.2151], ["O", 0.7757, 0.1028, 0.8015], ["Ho", 0.1394, 0.4556, 0.4678], ["Si", 0.4047, 0.2989, 0.2054], ["Si", 0.2606, 0.5013, 0.1669], ["O", 0.6985, 0.0973, 0.535], ["O", 0.6414, 0.9462, 0.9172], ["O", 0.1957, 0.9126, 0.7107], ["O", 0.5197, 0.4722, 0.991], ["O", 0.4715, 0.6136, 0.7142], ["O", 0.4744, 0.2349, 0.1034], ["Ho", 0.3499, 0.8268, 0.0309], ["Si", 0.6512, 0.036, 0.8139], ["Si", 0.6983, 0.6968, 0.235], ["Si", 0.1517, 0.7912, 0.6655], ["O", 0.0507, 0.3633, 0.3387], ["O", 0.3673, 0.7773, 0.257], ["O", 0.3273, 0.2123, 0.9246], ["O", 0.6075, 0.0653, 0.3025], ["O", 0.15, 0.5358, 0.0802], ["O", 0.1713, 0.2341, 0.7533], ["O", 0.2699, 0.3027, 0.5137], ["O", 0.2125, 0.9255, 0.3869], ["O", 0.9953, 0.0306, 0.096], ["O", 0.873, 0.6858, 0.5141], ["Ho", 0.2686, 0.1247, 0.4291], ["Ho", 0.0617, 0.9532, 0.2637], ["Ho", 0.5139, 0.2921, 0.9225], ["Si", 0.9662, 0.0708, 0.5087], ["O", 0.6817, 0.3116, 0.9825], ["O", 0.3313, 0.0715, 0.7479], ["O", 0.0884, 0.129, 0.5638], ["O", 0.3141, 0.5393, 0.9192], ["O", 0.9625, 0.9725, 0.4158], ["O", 0.049, 0.3555, 0.5992], ["Ho", 0.612, 0.5164, 0.6138], ["Ho", 0.4412, 0.6118, 0.3239], ["O", 0.6472, 0.2935, 0.4421], ["O", 0.3976, 0.8637, 0.8287], ["Ho", 0.8154, 0.321, 0.8624], ["Si", 0.6699, 0.9656, 0.562], ["Si", 0.009, 0.678, 0.503], ["Si", 0.9039, 0.1381, 0.0941], ["O", 0.7761, 0.0952, 0.1366], ["O", 0.3323, 0.1977, 0.2648], ["O", 0.4495, 0.9787, 0.0683], ["O", 0.5563, 0.9307, 0.4866]]}, "structure_after_r2scan": {"lattice_angstrom": [[11.828, 0.07, -0.201], [0.07, 11.825, 0.035], [-0.201, 0.035, 10.99]], "sites_fractional": [["O", 0.1167, 0.1313, 0.3188], ["Ho", 0.6331, 0.974, 0.1138], ["Ho", 0.0408, 0.8674, 0.9759], ["Ho", 0.6016, 0.2281, 0.612], ["Si", 0.8986, 0.0763, 0.7687], ["O", 0.4636, 0.1342, 0.4884], ["O", 0.9238, 0.1868, 0.4308], ["O", 0.5588, 0.1443, 0.8051], ["Si", 0.4246, 0.5777, 0.9918], ["O", 0.8039, 0.6182, 0.1948], ["O", 0.2255, 0.9571, 0.9191], ["Si", 0.3556, 0.3648, 0.6184], ["Ho", 0.7522, 0.186, 0.3154], ["O", 0.3693, 0.2968, 0.7504], ["O", 0.0449, 0.5793, 0.6007], ["O", 0.1869, 0.7309, 0.9682], ["O", 0.6815, 0.7178, 0.3779], ["O", 0.6282, 0.9539, 0.6893], ["O", 0.2617, 0.7012, 0.657], ["Ho", 0.5725, 0.7682, 0.8081], ["Si", 0.7438, 0.7397, 0.509], ["Si", 0.0631, 0.238, 0.6714], ["Ho", 0.6871, 0.4831, 0.0786], ["Ho", 0.9814, 0.6332, 0.1667], ["O", 0.5908, 0.6138, 0.1908], ["O", 0.4841, 0.3784, 0.5838], ["Si", 0.0203, 0.6158, 0.7418], ["O", 0.6914, 0.8169, 0.1671], ["O", 0.8404, 0.493, 0.9631], ["Ho", 0.3318, 0.0946, 0.1095], ["O", 0.9306, 0.7001, 0.9725], ["Si", 0.2889, 0.1949, 0.8036], ["O", 0.0607, 0.7482, 0.7454], ["O", 0.7666, 0.8728, 0.5261], ["O", 0.7078, 0.662, 0.8926], ["O", 0.2633, 0.5252, 0.3182], ["Si", 0.6144, 0.3962, 0.35], ["O", 0.888, 0.5998, 0.7635], ["Si", 0.5146, 0.0471, 0.39], ["O", 0.3659, 0.5902, 0.1291], ["Si", 0.0176, 0.2262, 0.3221], ["O", 0.6986, 0.3711, 0.2392], ["Si", 0.838, 0.621, 0.9013], ["Si", 0.3653, 0.6138, 0.6379], ["O", 0.9473, 0.2071, 0.7439], ["O", 0.0337, 0.6004, 0.3671], ["O", 0.0332, 0.7969, 0.1684], ["O", 0.6145, 0.5117, 0.4242], ["Si", 0.3185, 0.897, 0.2992], ["Si", 0.1841, 0.5972, 0.9477], ["O", 0.954, 0.9822, 0.8538], ["O", 0.9011, 0.1972, 0.9711], ["O", 0.4015, 0.0083, 0.3101], ["O", 0.4725, 0.7018, 0.966], ["O", 0.3055, 0.3823, 0.1361], ["Si", 0.2875, 0.9515, 0.7879], ["O", 0.9001, 0.0325, 0.6287], ["O", 0.0846, 0.7753, 0.514], ["O", 0.4802, 0.3957, 0.2934], ["O", 0.096, 0.5486, 0.8451], ["O", 0.4276, 0.6268, 0.5132], ["O", 0.2964, 0.4903, 0.632], ["O", 0.6898, 0.3679, 0.7071], ["O", 0.2464, 0.9299, 0.1702], ["O", 0.6715, 0.6949, 0.6213], ["O", 0.9276, 0.216, 0.2072], ["O", 0.7644, 0.106, 0.7922], ["Ho", 0.1406, 0.4495, 0.4704], ["Si", 0.4018, 0.3075, 0.2139], ["Si", 0.2631, 0.5063, 0.1752], ["O", 0.7032, 0.0936, 0.5159], ["O", 0.643, 0.9432, 0.9148], ["O", 0.1982, 0.909, 0.6803], ["O", 0.5106, 0.4731, 0.9859], ["O", 0.4718, 0.6126, 0.7362], ["O", 0.4741, 0.2368, 0.1176], ["Ho", 0.3478, 0.8329, 0.0186], ["Si", 0.6454, 0.0371, 0.8099], ["Si", 0.6955, 0.6962, 0.2317], ["Si", 0.154, 0.7865, 0.6444], ["O", 0.0618, 0.3508, 0.3362], ["O", 0.3838, 0.7816, 0.2777], ["O", 0.3298, 0.1912, 0.9422], ["O", 0.6013, 0.0824, 0.2863], ["O", 0.151, 0.5421, 0.0859], ["O", 0.1601, 0.2319, 0.7788], ["O", 0.2708, 0.3005, 0.5257], ["O", 0.2314, 0.9295, 0.4033], ["O", 0.9966, 0.0214, 0.1042], ["O", 0.8703, 0.6856, 0.5028], ["Ho", 0.2714, 0.1273, 0.4452], ["Ho", 0.0731, 0.9428, 0.275], ["Ho", 0.5074, 0.2887, 0.9322], ["Si", 0.9684, 0.072, 0.513], ["O", 0.6782, 0.3223, 0.9771], ["O", 0.3154, 0.0779, 0.7325], ["O", 0.0873, 0.1301, 0.5751], ["O", 0.3076, 0.5481, 0.9131], ["O", 0.9673, 0.9727, 0.4191], ["O", 0.0518, 0.3557, 0.6061], ["Ho", 0.606, 0.519, 0.6218], ["Ho", 0.4537, 0.6139, 0.3254], ["O", 0.649, 0.2909, 0.4362], ["O", 0.397, 0.8706, 0.8145], ["Ho", 0.814, 0.3252, 0.8613], ["Si", 0.6711, 0.9657, 0.5482], ["Si", 0.0022, 0.6672, 0.4868], ["Si", 0.9035, 0.1243, 0.0921], ["O", 0.779, 0.0852, 0.1376], ["O", 0.3298, 0.2137, 0.2812], ["O", 0.4527, 0.9739, 0.0674], ["O", 0.5607, 0.9337, 0.4619]]}, "run_times": ["r²SCAN and HSE06 on the channel's crystal in our DFT code (8 atoms): 26 s on 16 vCPUs (Intel Xeon).", "melt, quench and vibrations of the glass with PET-MAD, 6 runs (112 atoms): 2,403 to 2,603 s each on 4 vCPUs (AMD EPYC).", "r²SCAN relaxation of the glass in our DFT code, 6 runs (112 atoms): 119 to 552 s each on 16 vCPUs (AMD EPYC, Intel Xeon).", "levels of the glass in our DFT code, once with HSE06 and twice with dielectric-dependent PBE0, 6 runs (112 atoms): 223 to 451 s each on 16 vCPUs (AMD EPYC, Intel Xeon).", "melt and quench of the insulator on the channel with PET-MAD, 10 runs (230 atoms): 1,124 to 1,231 s each on 16 vCPUs (AMD EPYC).", "r²SCAN relaxation of the stack in our DFT code, 10 runs (230 atoms): 161 to 408 s each on 16 vCPUs (AMD EPYC, Intel Xeon)."]}